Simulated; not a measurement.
{"formula": "YNi4Pt", "space_group": "Cmmm", "property": "magnetic moments under pressure", "method": {"name": "r²SCAN, from cells of slightly less and more volume with the shape and atoms relaxed, at 0 K", "program": "dft", "known_error": "In our tests of r²SCAN on three strongly magnetic metals, the net moment's fall with pressure was within 12% of the measured one in two of them, but three times too small in YFe₂, and in 29 crystals whose d ln m/d ln V was 1 or more, another meta-GGA found no magnetic order in half, and typically differed by a factor of two in the rest."}, "notes": ["The values leave out spin–orbit coupling.", "The remaining notes are on the crystal's structure and ground state.", "r²SCAN can give a metal moments that are too large, or that the real one lacks, and can choose the wrong order."], "values": {"log_moment_slope_with_log_volume": 1.4, "hydrostatic_bulk_modulus_GPa": 173}, "structure": {"cell": {"a": 4.778, "b": 8.945, "c": 3.974}, "sites": [["Y", "2a", 0, 0, 0], ["Ni", "4f", 0.25, 0.25, 0.5], ["Ni", "4i", 0, 0.3172, 0], ["Pt", "2c", 0.5, 0, 0.5]], "relaxed_in": "r²SCAN", "starting_structure": "a guess, made by putting other elements into another crystal's structure, and relaxing or resizing it with learned potentials"}, "ground_state": {"method": "r²SCAN", "program": "dft", "energy_above_hull_meV_per_atom": 0, "magnetic_order": "ferromagnetic"}, "notes_on_the_results": {"notes": ["With 2% less and more volume (steps of 0.02 in ln V), and the shape and atoms relaxed, in the same magnetic order, the pressure changes by +3.63 and −3.30 GPa, which is a bulk modulus of 173 GPa. Each 1% of volume changes a by 0.38%, b by 0.33% and c by 0.29%.", "The integral of the spin density's size, which is 0.45 μB per atom, changes by −2.75% when squeezed and by +2.85% when stretched, so d ln m/d ln V is 1.40. The net moment changes by −0.038 and +0.040 μB per formula unit."]}, "run_times": {"this_property": ["r²SCAN relaxation in a fixed cell, 6 runs (6 atoms, 1,008 k-points, spin-polarised): from 19 s (1 step) to 30 s (3 steps) on 16 vCPUs (Intel Xeon), summing to 2.5 min."]}}